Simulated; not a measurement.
{"formula": "KSnAs", "space_group": "P6_3mc", "property": "Seebeck coefficient against doping and temperature", "of": {"carriers": "holes"}, "method": {"name": "Boltzmann equation at a constant relaxation time, on r²SCAN's bands with spin–orbit coupling and without rVV10", "program": "The DFT code and BoltzTraP2 26.3.1", "known_error": "In our tests on 18 doped crystals with gaps under 1 eV in r²SCAN, it missed 76 measured coefficients by 24 μV/K in the median, and nine in ten by under 100. Our checks add no k-points between the lines that a note describes, so a value can occasionally be off by several times what they show, above all where many bands cross near an edge, as in a supercell."}, "notes": ["Each mass is that of one parabolic band with as many holes and the same conductivity or Seebeck coefficient. Those are of the holes alone, and count the undoped crystal's own among them.", "The values without an axis are for grains of all orientations side by side.", "While one sign of carrier conducts, the coefficient depends on how the relaxation time changes with energy, and not on its length. The second set of values has scattering in proportion to the density of states, which in doped crystals missed measurements by more, nearly always falling short, and sometimes had the wrong sign.", "The highest power factor is sought among the dopings of 10¹⁷ to 10²¹ per cm³ that give the coefficient the carriers' own sign, and leave the Fermi level within 0.5 eV of the gap.", "Doping only moves the Fermi level in the static crystal's bands, which is crude at 10²¹ per cm³. Phonon drag and polarons are left out, and whether the crystal can be so doped or so heated isn't calculated."], "caution": "Some of these results are doubtful; see the notes after them.", "structure": {"cell": {"a": 4.115, "c": 12.682}, "sites": [["K", "2b", "1/3", "2/3", 0], ["Sn", "2a", 0, 0, 0.2181], ["As", "2b", "1/3", "2/3", 0.3221]], "relaxed_in": "r²SCAN+rVV10", "starting_structure": "a measured one from the Crystallography Open Database"}, "values": {"net_doping_per_cm3": [1e+18, 1e+19, 1e+20, 1e+21], "seebeck_coefficient_microvolt_per_K": {"300 K": [438, 247, 94, 20], "600 K": [536, 341, 160, 43], "900 K": [264, 389, 206, 66]}, "seebeck_coefficient_with_scattering_by_density_of_states_microvolt_per_K": {"300 K": [379, 186, 58, 1], "600 K": [464, 280, 110, 9], "900 K": [-156, 309, 151, 20]}, "seebeck_coefficient_by_axis_microvolt_per_K": {"a": {"300 K": [442, 253, 108, 30], "600 K": [550, 360, 181, 60], "900 K": [-116, 400, 232, 92]}, "c": {"300 K": [437, 246, 91, 15], "600 K": [532, 336, 154, 35], "900 K": [479, 386, 198, 54]}}, "conductivity_over_relaxation_time_1e18_per_ohm_m_s": {"300 K": [0.072, 0.7, 6.1, 38], "600 K": [0.061, 0.61, 5.6, 37], "900 K": [0.085, 0.54, 5.1, 36]}, "conductivity_over_relaxation_time_by_axis_1e18_per_ohm_m_s": {"a": {"300 K": [0.02, 0.19, 1.8, 17], "600 K": [0.018, 0.18, 1.8, 17], "900 K": [0.046, 0.18, 1.8, 17]}, "c": {"300 K": [0.18, 1.7, 15, 78], "600 K": [0.15, 1.5, 13, 76], "900 K": [0.16, 1.3, 12, 72]}}, "undoped_seebeck_coefficient_microvolt_per_K": {"600 K": -303, "900 K": -208}, "undoped_seebeck_coefficient_with_scattering_by_density_of_states_microvolt_per_K": {"600 K": -576, "900 K": -362}, "undoped_seebeck_coefficient_by_axis_microvolt_per_K": {"a": {"600 K": -629, "900 K": -494}, "c": {"600 K": 228, "900 K": 239}}, "undoped_conductivity_over_relaxation_time_1e18_per_ohm_m_s": {"600 K": 0.0037, "900 K": 0.077}, "undoped_conductivity_over_relaxation_time_by_axis_1e18_per_ohm_m_s": {"a": {"600 K": 0.0035, "900 K": 0.07}, "c": {"600 K": 0.0043, "900 K": 0.09}}, "undoped_carriers_of_each_sign_per_cm3": {"600 K": 1.7e+16, "900 K": 4.8e+17}, "fermi_level_below_the_valence_band_top_eV": {"300 K": [-0.07, -0.01, 0.1, 0.41], "600 K": [-0.2, -0.08, 0.07, 0.4], "900 K": [-0.34, -0.17, 0.03, 0.38]}, "conductivity_mass_in_electron_masses": {"300 K": [0.39, 0.4, 0.46, 0.75], "600 K": [0.46, 0.47, 0.51, 0.76], "900 K": [0.52, 0.52, 0.56, 0.79]}, "seebeck_mass_in_electron_masses": {"300 K": [0.65, 0.66, 0.72, null], "600 K": [0.7, 0.71, 0.72, 0.72], "900 K": [0.72, 0.72, 0.73, 0.75]}, "highest_power_factor_over_relaxation_time_1e10_W_per_m_K2_s": {"300 K": 5.9, "600 K": 14, "900 K": 23}, "doping_at_that_power_factor_per_cm3": {"300 K": 5e+19, "600 K": 1e+20, "900 K": 2e+20}, "seebeck_coefficient_at_that_power_factor_microvolt_per_K": {"300 K": 135, "600 K": 149, "900 K": 156}, "gap_of_these_bands_eV": 0.71}, "ground_state": {"method": "r²SCAN+rVV10", "program": "dft", "energy_above_hull_meV_per_atom": 0, "magnetic_order": "none"}, "notes_on_the_results": {"notes": ["The undoped crystal's own electrons and holes change the coefficient by 10 μV/K or more up to 10¹⁸ per cm³ at 900 K, and the second set's often at heavier doping and lower temperature too. Those values hang on the gap, and on giving electrons and holes the same relaxation time. r²SCAN usually makes a gap too narrow. HSE06 gives these bands a gap of 0.87 eV.", "The bands have a gap of 0.71 eV, against a gap of 0.76 eV without spin–orbit coupling.", "The sums count the calculated bands' states within 1.2 eV of the band edges, with BoltzTraP2's limit on the Fermi function's argument (fd._FD_XMAX) set to 60. For the second set, our script finds the mean squared velocity at each energy in bins of 0.005 meV, on up to eight randomly shifted k-meshes.", "BoltzTraP2 interpolated the bands from 331 k-points that symmetry leaves distinct, and misses further points near the edges by about 1 meV. The crystal's lattice planes lie up to 12.7 Å apart, so each k-point near a band edge was put on a line of 12 across the zone, at right angles to those planes. As a check, the sums were repeated with lines of half as many, and with a Fourier series that is smoother from one line to the next, each time with other random shifts. That changes the given tables of Seebeck coefficients and conductivities by 4% or less, with a coefficient's size taken as at least 86 μV/K and at most 500. Any that it changes by over 5%, or doesn't give, is null, as is an axis's coefficient wherever its conductivity is. So is any mass or power factor that rests on one, or itself changes by over 10%, or whose best doping isn't settled.", "The undoped values hang on the gap, and the coefficient above all on the assumption that electrons and holes have the same relaxation time. At 600 K they hold only for a perfect crystal, since a real one's defects can outnumber so few carriers. At 300 K so few carriers cross the gap that they aren't given.", "The remaining notes are on the crystal's structure and ground state.", "At its size, the gap in r²SCAN+rVV10 is typically 20 to 40% too narrow, by our tests, and can be under half the real one."]}, "run_times": {"this_property": ["r²SCAN single point, 2 runs (6 atoms): 7 s (72 k-points) and 8 s (243 k-points) on 4 vCPUs (AMD EPYC).", "r²SCAN single point with band energies, 2 runs (6 atoms, 192 k-points): 9 s (bands at 13 k-points) and 16 s (bands at 87 k-points) on 4 vCPUs (AMD EPYC).", "r²SCAN+SOC single point with band energies, 3 runs (6 atoms, 147 k-points): from 9 s (bands at 24 k-points) to 18 s (bands at 86 k-points) on 16 vCPUs (AMD EPYC), summing to 38 s.", "r²SCAN+SOC single point with band energies (6 atoms, 147 k-points, bands at 13 k-points): 20 s on 4 vCPUs (AMD EPYC).", "r²SCAN+SOC single point with band energies (6 atoms, 147 k-points, bands at 206 k-points): 2.8 min on 4 vCPUs (Intel Xeon).", "BoltzTraP2, band interpolation and Boltzmann transport, 3 runs (6 atoms, 16 bands): from 45 s to 62 s (both of those: 331 irreducible k-points) on 4 vCPUs (AMD EPYC), summing to 2.7 min.", "Together these used 36 vCPU-minutes."]}}